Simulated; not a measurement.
{"formula": "MgNi2RhN", "space_group": "P4/mmm", "property": "plasma frequency and Fermi velocity", "method": {"name": "r²SCAN", "program": "The DFT code and BoltzTraP2 26.3.1", "known_error": "In our tests on 28 metals, its plasma frequencies missed the measured ones by 13% in the median and were mostly too high, most of all in the magnets Fe and FeSn, at 1.7 and 2.6 times the measured."}, "notes": ["BoltzTraP2 interpolated the bands from 320 irreducible k-points. The sums over the Fermi surface are at 300 K, without spin–orbit coupling. The plasma frequency is Drude's, unscreened. All electrons are taken to have one mean free path λ, which isn't calculated. Correlations that make electrons heavier are left out."], "structure": {"cell": {"a": 3.765, "c": 4.086}, "sites": [["Mg", "1a", 0, 0, 0], ["Ni", "2e", 0, 0.5, 0.5], ["Rh", "1c", 0.5, 0.5, 0], ["N", "1d", 0.5, 0.5, 0.5]], "relaxed_in": "r²SCAN", "starting_structure": "a calculated one from the Alexandria database"}, "values": {"plasma_frequency_eV": 4.23, "rms_fermi_velocity_1e5_m_per_s": 3.23, "resistivity_times_mean_free_path_1e-16_ohm_m2": 9.39, "lowest_plasma_frequency_eV": 3.98, "highest_plasma_frequency_eV": 4.69, "resistivity_times_mean_free_path_along_best_axis_1e-16_ohm_m2": 7.65, "resistivity_times_mean_free_path_along_worst_axis_1e-16_ohm_m2": 10.6}, "ground_state": {"method": "r²SCAN", "program": "dft", "energy_above_hull_meV_per_atom": 114, "magnetic_order": "none"}, "notes_on_the_results": {"notes": ["The plasma frequency is 3.98 eV in the ab plane and 4.69 along c, with a root mean square of 4.23. On their own k-mesh, these sums have 0.76 states per eV and atom at the Fermi level.", "The resistivity times λ is 10.6 × 10⁻¹⁶ Ω m² in the ab plane and 7.65 along c, with a harmonic mean of 9.39."]}, "run_times": {"this_property": ["r²SCAN single point with band energies, 3 runs (5 atoms, 768 k-points): from 13 s (bands at 128 k-points) to 17 s (bands at 320 k-points) on 4 vCPUs (Intel Xeon), summing to 45 s.", "BoltzTraP2, band interpolation and Boltzmann transport, 2 runs (5 atoms, 4 bands): 3 s (128 irreducible k-points) and 4 s (320 irreducible k-points) on 4 vCPUs (AMD EPYC).", "Together these used 3.5 vCPU-minutes."]}}